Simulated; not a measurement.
{"formula": "InGaS2", "space_group": "I4/mcm", "property": "relaxed structure and formation energy", "method": {"name": "r²SCAN", "program": "dft", "known_error": "On compounds other than oxides and halides in our tests, it missed measured formation enthalpies by 0.06 eV per atom and volumes by 1.6% on average. Its competing phases and elements may have used any of our builds. Put on one zero, their energies agreed within 0.13 meV per atom in nine of ten, but about one magnetic run in fifty ended in another state."}, "notes": ["A learned potential took the relaxation's first steps, and DFT finished it. No distortion of lower symmetry was looked for, except any that an order of spins or orbitals brings, so the crystal may be unstable against one.", "The hull is built from a list of measured and predicted phases of these elements, in the same method. Most of those were relaxed by a learned potential and then loosely by DFT, which in a few left the potential's cell as it was."], "caution": "Some of these results are doubtful; see the notes after them.", "structure": {"cell": {"a": 7.855, "c": 6.088}, "sites": [["In", "4a", 0, 0, 0.25], ["Ga", "4b", 0, 0.5, 0.25], ["S", "8h", 0.1553, 0.6553, 0]], "relaxed_in": "r²SCAN", "before_relaxation": {"source": "a calculated one from the Alexandria database", "space_group": "I4/mcm", "cell": {"a": 7.899, "c": 6.167}, "sites": [["In", "4a", 0, 0, 0.25], ["Ga", "4b", 0, 0.5, 0.25], ["S", "8h", 0.1555, 0.6555, 0]]}}, "values": {"formation_energy_eV_per_atom": -0.647, "energy_above_hull_meV_per_atom": 95, "cohesive_energy_eV_per_atom": 3.43, "band_gap_eV": 0.2, "gap_is_direct": false, "least_direct_gap_eV": 0.29, "density_g_per_cm3": 4.4, "volume_Å3_per_atom": 23.48, "magnetic_order": "none", "dimensions_of_bonding": 3, "is_polar": false, "nearest_neighbours_Å": {"Ga–S": 2.3, "In–In": 3.04}, "neighbours": {"In": "2 In at 3.04 Å and 8 S at 3.34 Å", "Ga": "4 S at 2.30 Å [GaS₄ tetrahedron, angles 97 to 116°]", "S": "2 Ga at 2.30 Å (83° apart) and 4 In at 3.34 Å"}, "shortest_distances_of_other_pairs_Å": {"Ga–Ga": 3.04, "In–Ga": 3.93}, "lowest_mixture_of_other_formulas": [{"formula": "GaS", "space_group": "P6_3/mmc", "share_of_atoms": 0.5, "formation_energy_eV_per_atom": -0.777, "structure_is_from": "the Materials Project"}, {"formula": "InS", "space_group": "P6_3/mmc", "share_of_atoms": 0.5, "formation_energy_eV_per_atom": -0.707, "structure_is_by_analogy": true}], "energy_above_that_mixture_meV_per_atom": 95}, "notes_on_the_results": {"notes": ["With a gap as narrow as this crystal's, r²SCAN can put the wrong valley lowest, as it does in Ge.", "Through its 8 S, In shares faces with 2 In, edges with 4 In and 4 Ga, and corners with 8 In and 8 Ga. Through its 4 S, Ga shares edges with 4 In and 2 Ga, and corners with 8 In.", "The formation energy is relative to tetragonal In, α-Ga and orthorhombic S₈.", "Another structure of this formula, one from Alexandria in space group I4/mcm too but with its atoms arranged differently, lies 76 meV per atom below the crystal. That structure has a formation energy of −0.723 eV per atom and 22.9 Å³ per atom, and is listed with 8 atoms in its primitive cell. On its own mesh of k-points, that structure's gap is zero in r²SCAN.", "The InS in the mixture lies 5 meV per atom below a measured form, which is in space group Pnnm (COD 1540925).", "No moments survive from a start with parallel spins.", "The band gap is indirect, from a point near k = (0, 0, 0.58) to the zone-boundary point k = (1, 0, 0). The least direct gap lies at the zone-boundary point k = (1, 0, 0). Here k is in the reciprocal axes of the conventional cell.", "In r²SCAN, a gap as narrow as this crystal's is often half the real one, or less."]}, "run_times": {"relaxation_and_ground_state": ["The learned potential PET-MAD, first guess at the structure, which DFT may not use (8 atoms): 17 s on 4 vCPUs (AMD EPYC).", "r²SCAN single point, 3 runs (8 atoms): from 7 s (45 k-points, spin-polarised) to 10 s (4×4×4 k-mesh, spin-polarised, light settings) on 4 vCPUs (Intel Xeon), summing to 24 s.", "r²SCAN relaxation, 2 runs (8 atoms): 8 s (192 k-points, 3 steps) and 18 s (96 k-points, 6 steps) on 4 vCPUs.", "r²SCAN single point with band energies, 3 runs (8 atoms, 5×5×5 k-mesh): from 5 s (bands at 31 k-points) to 9 s (bands at 96 k-points) on 4 vCPUs (AMD EPYC), summing to 20 s.", "Together these used 5.8 vCPU-minutes."]}}